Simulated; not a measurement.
{"formula": "Cu", "space_group": "P6/mmm", "property": "orbital make-up of the electronic states", "method": {"name": "r²SCAN, with Löwdin's projections of the states", "program": "our DFT code", "known_error": "In our tests on 61 crystals, our DFT code and VASP agreed within 0.05 eV on a centre and 1 point on a share nine times in ten, but another choice of orbitals often changes a share by 10 to 60% of itself, and typically moves a centre by 0.1 eV, or by 0.3 for an early metal's d and 0.7 for a metal's p."}, "notes": ["Our DFT code projects the states on free atoms' orbitals, made orthogonal by Löwdin's method, and our own script averages over energy, so counts and shares are approximate.", "A shell's centre is the mean energy of the middle 80% of its filled states, over all its element's atoms, and its marks are the means around their 10% and 90% points. Its count includes its share of the bonds, so a formally empty shell has one too.", "Energies are from the Fermi level, and states are counted down to −12 eV. A shell may have gaps between its marks, so its centre is a mean and needn't be a level. Weight in a distant band can pull a mark far out, and the centre too.", "Densities of states are of both spins, and are converged to about 5%, except beside narrow peaks and in dips. Those at the Fermi level are averaged over about 0.1 eV, so beside a steep edge they take in its tail."], "caution": "Some of these results are doubtful; see the notes after them.", "values": {"filled_shells": {"Cu 3d": {"electrons_per_atom": 9.8, "centre_eV": -2.98, "lower_mark_eV": -4.6, "upper_mark_eV": -1.7}}, "states_at_the_fermi_level_per_eV_per_atom": 0.29, "mean_states_per_eV_per_atom_in_ranges_from_the_fermi_level": {"−1.5 to 0 eV": 0.39, "−0.3 to 0 eV": 0.3, "0 to 0.3 eV": 0.28, "0 to 1.5 eV": 0.29}, "shares_at_the_fermi_level_percent": {"Cu 3d": 32, "the rest": 68}, "states_at_the_fermi_level_per_eV_per_atom_of_its_element": {"Cu 3d": 0.093}}, "structure": {"cell": {"a": 4.066, "c": 2.439}, "sites": [["Cu", "1a", 0, 0, 0], ["Cu", "2d", "1/3", "2/3", 0.5]], "relaxed_in": "r²SCAN", "starting_structure": "a calculated one from the Open Quantum Materials Database"}, "ground_state": {"method": "r²SCAN", "program": "our DFT code", "energy_above_hull_meV_per_atom": 83, "magnetic_order": "none"}, "notes_on_the_results": {"notes": ["Within 1.5 eV of the Fermi level the density of states, per eV and atom and averaged over about 0.1 eV, is highest (1.00) at the lower end of that range. Within 1.5 eV of the Fermi level it is lowest (0.24) at the upper end of that range.", "The rest of the states lies in shells that aren't named, such as most elements' outer s, or in no orbital, as between the atoms. At the Fermi level it is so large that the named shells are a poor description. Most metals' empty p shells aren't projected on, so their neighbours' counts and shares take in part of that weight.", "The remaining notes are on the crystal's structure and ground state.", "The crystal lies 83 meV per atom above another structure of this formula, a measured one (COD 9013014) in space group Fm-3m."]}, "run_times": {"this_property": ["Our DFT code, r²SCAN single point with density of states (3 atoms, 1,400 k-points, 9,747-point k-mesh for the density of states): 17 s on 4 vCPUs (Intel Xeon)."]}}